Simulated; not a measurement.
{"formula": "Sc6C3Se2", "space_group": "C2/m", "property": "electric field gradients and quadrupole couplings", "method": {"name": "r²SCAN", "program": "dft", "known_error": "In our tests on 74 crystals, none a known magnet or with a U, 83 quadrupole couplings lay typically 10% from the measured ones, but small ones can be far off, and in four salts with nearly degenerate d orbitals Fe's Mössbauer splittings were mostly 1.6 to 3 times too large."}, "notes": ["The gradients are for atoms at rest. Vzz is the tensor's principal value of largest size. A coupling is the size of eQVzz/h, for the isotope's tabulated quadrupole moment Q (Stone, IAEA, INDC(NDS)-0833, 2021). A site's number counts its element's sites in the structure's order.", "The gradients are those of the magnetic state, whose order, uneven filling of the orbitals or slight distortion can give a site a gradient or an asymmetry that the structure's symmetry forbids. Where it makes a site's atoms differ, the largest is given. An NQR line leaves out the hyperfine field of that order, which would split it."], "caution": "Some of these results are doubtful; see the notes after them.", "structure": {"cell": {"a": 5.957, "b": 10.315, "c": 6.492, "beta": 107.88}, "sites": [["Sc", "4i", 0.2653, 0, 0.8104], ["Sc", "8j", 0.2291, 0.1691, 0.1946], ["C", "2a", 0, 0, 0], ["C", "4g", 0, 0.3321, 0], ["Se", "4h", 0, 0.1659, 0.5]], "relaxed_in": "r²SCAN", "starting_structure": "a calculated one from the Alexandria database"}, "values": {"sites": {"Sc1": {"Vzz_1e21_V_per_m2": 2.37, "asymmetry": 0.18, "Vzz_axis": "at 32° to its shortest bond (to C)", "isotope": "45Sc", "quadrupole_coupling_size_MHz": 12.6, "highest_NQR_line_MHz": 2.69}, "Sc2": {"Vzz_1e21_V_per_m2": 2.22, "asymmetry": 0.16, "Vzz_axis": "at 26° to its shortest bond (to C)", "isotope": "45Sc", "quadrupole_coupling_size_MHz": 11.8, "highest_NQR_line_MHz": 2.53}, "C1": {"Vzz_1e21_V_per_m2": 0.6, "asymmetry": 0.51}, "C2": {"Vzz_1e21_V_per_m2": 0.45, "asymmetry": 0.14}, "Se": {"Vzz_1e21_V_per_m2": 1.47, "asymmetry": 0.03}}}, "ground_state": {"method": "r²SCAN", "program": "dft", "energy_above_hull_meV_per_atom": 0, "magnetic_order": "ferromagnetic", "kind_of_order_is_decided_in_this_method": false}, "notes_on_the_results": {"notes": ["At C1, C2 and Se, a coarser mesh of k-points may change the gradient by up to a quarter, or by 0.04 × 10²¹ V/m² where it is small.", "The remaining notes are on the crystal's structure and ground state.", "The magnetic order is undecided, since a rougher run with opposed spins, which are slight within the atomic spheres, ended near or below parallel spins and wasn't followed up. DFT often gives a metal weak moments that the real one lacks, so this one's may not be real."]}, "run_times": {"this_property": ["r²SCAN single point with electric field gradients, 2 runs (11 atoms, spin-polarised): 46 s (480 k-points) and 89 s (1,089 k-points) on 16 vCPUs (AMD EPYC)."]}}